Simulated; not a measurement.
{"formula": "Sr3Ga11", "space_group": "Immm", "property": "Bader charges", "method": {"name": "r²SCAN, with Bader's analysis of the density", "program": "our DFT code", "known_error": "In our tests on over 100 crystals, our DFT code's and VASP's mean charges of an element differed by 0.01 e in the median, and by about 0.3 e at most, in perchlorates, where our DFT code's match a calculation with all the electrons."}, "notes": ["Sites are numbered by element in the order of the structure's list, and are given only where an element's atoms differ by 0.05 e or more.", "A Bader charge is not an oxidation state: in a salt it's usually smaller, and in an alloy it also counts how the atoms share the space.", "Our own script averages the atoms' charges, and gives any maximum of the density on a bond between two like atoms of a non-metal or metalloid to those atoms.", "Electrons between the atoms, as in an electride, count as an atom's unless the density has a maximum there."], "structure": {"cell": {"a": 4.434, "b": 10.109, "c": 13.26}, "sites": [["Sr", "2a", 0, 0, 0], ["Sr", "4i", 0, 0, 0.3177], ["Ga", "2d", 0.5, 0, 0.5], ["Ga", "4h", 0, 0.2147, 0.5], ["Ga", "8l", 0, 0.2701, 0.1509], ["Ga", "8l", 0, 0.3704, 0.3385]], "relaxed_in": "r²SCAN", "starting_structure": "a calculated one from the Alexandria database"}, "values": {"mean_charges_e": {"Sr": 1.32, "Ga": -0.36}, "charges_of_unlike_sites_e": {"Ga1": -0.26, "Ga2": -0.28, "Ga3": -0.34, "Ga4": -0.45}, "mean_basin_volumes_Å3": {"Sr": 18.7, "Ga": 21.9}}, "ground_state": {"method": "r²SCAN", "program": "our DFT code", "energy_above_hull_meV_per_atom": 94, "magnetic_order": "none"}, "run_times": {"this_property": ["Our DFT code, r²SCAN single point with Bader charges (14 atoms, 288 k-points): 15 s on 16 vCPUs (AMD EPYC)."]}}